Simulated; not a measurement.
{"formula": "Li4SeO5", "space_group": "C2/c", "property": "point defect", "of": {"defect": "N on O's site", "site": ["O", "4e", 0, 0.3711, 0.25]}, "method": {"name": "HSE06 supercell at one k-point, with the atoms held where r²SCAN left them after a search in PBEsol, and corrected for its size", "program": "VASP 6.6.1, with our DFT code for the band gap and the permittivities, and pydefect 0.10.1 for the correction"}, "notes": ["The remaining notes are on the crystal's structure and ground state.", "The gap in r²SCAN is typically 20 to 30% too narrow, by our tests."], "caution": "Some of these results are doubtful; see the notes after them.", "values": {"host_band_gap_eV": 4.81, "stable_charges": null, "transition_levels": [{"charges": "+3/0", "above_valence_band_eV": null, "below_conduction_band_eV": null}, {"charges": "0/-1", "above_valence_band_eV": 2.7, "below_conduction_band_eV": 2.11}]}, "structure": {"cell": {"a": 8.692, "b": 5.725, "c": 7.797, "beta": 98.22}, "sites": [["Li", "8f", 0.1063, 0.1717, 0.4432], ["Li", "8f", 0.1984, 0.3354, 0.1464], ["Se", "4e", 0, 0.6714, 0.25], ["O", "4e", 0, 0.3711, 0.25], ["O", "8f", 0.0889, 0.1785, 0.9265], ["O", "8f", 0.178, 0.3288, 0.6596]], "relaxed_in": "r²SCAN", "starting_structure": "a calculated one from the Materials Project"}, "ground_state": {"method": "r²SCAN", "program": "our DFT code", "energy_above_hull_meV_per_atom": 0, "magnetic_order": "none"}, "notes_on_the_results": {"notes": ["Charges from +3 to −1 were calculated, in a supercell of 80 atoms whose images lie 9.7 Å apart. There, at one mean-value k-point, away from Γ, VASP relaxed 18 defect structures with PBEsol, and then, with r²SCAN, the best at each charge that the defect held. A relaxation stops, often at its first step in the second functional, once it is predicted to gain under 4 meV more in the first or 8 meV in the second, and that gain is counted. One that runs out of steps may have up to 50 meV left. The size correction (after Kumagai and Oba) uses a static permittivity of 5.8 to 12.8 by axis. Of three sites it is on the one that is lowest at a charge of −1, by 0.01 and 0.62 eV in PBEsol. Its other charges were started only there, and on another site its levels may differ.", "VASP then ran HSE06 on five of the defect's structures and on the perfect cell, with the atoms held. Those are the states that were stable in r²SCAN or might become so, and the hybrid hasn't tested any other charge. The valence-band top is the perfect cell's highest level, moved by r²SCAN's step from its k-point to the true top, and the gap of 4.8 eV is HSE06's by our DFT code.", "The study in r²SCAN has these doubts. The closed shell at a charge of +1 came out unstable beside a stable open one, from whose structure it wasn't started. So a lower form or spin of it may have been missed, and its energy and levels aren't settled. The hybrid ran only on its structures, so a level beside a charge of +1 isn't settled here either.", "As the Fermi level rises through the gap, the defect's charge seems to go from +3 to 0, then −1. (+3/0) isn't settled, and came out 1.83 eV above the valence-band top and 2.97 eV below the conduction-band bottom. It takes more than one electron at once (negative U), and there the charge +2 lies 0.07 eV higher and +1 lies 0.29 eV higher. (0/−1) lies 2.70 eV above the valence-band top and 2.11 eV below the conduction-band bottom.", "Counting from the valence-band top, the study from r²SCAN's energies, in the same gap, has (+3/0) at 1.67 eV; (0/−1) at 2.75 eV. Not all of that study's levels are settled.", "At a charge of −1, it has 1 Se at 1.68 Å and 4 Li at 1.95 to 1.98 Å, where O had 1 Se at 1.72 Å and 4 Li at 2.01 Å. At a charge of 0, with one unpaired electron and 70% of the atoms' spin on one N, it has 1 Se at 1.74 Å and 4 Li at 2.04 to 2.11 Å, where O had 1 Se at 1.72 Å and 4 Li at 2.01 Å. At a charge of +3, it has 2 O at 1.24 to 1.30 Å, where O had 1 Se at 1.72 Å and 4 Li at 2.01 Å (of which 4 Li are now 2.34 to 3.74 Å away and 1 Se is now 2.68 Å away), and lies 1.6 Å off the site, and one Li atom has moved 2.0 Å away from the defect's site.", "At a charge of +3, HSE06 leaves a force of 1.4 eV/Å, net of any in the perfect cell, on an atom, so that state might gain up to some tenths of an eV by relaxing.", "No charge more positive than +3 was calculated, though it may reach one, so a level may be missing. Only the nearest neighbours are listed, so longer bonds may be left out.", "HSE06 often makes so wide a gap too narrow, by a few tenths of an eV or, in the widest, by over 2 eV, so levels may lie further from one edge or both than is given, and one just inside the true gap may be missed.", "The remaining notes are on the crystal's structure and ground state.", "Learned potentials relaxed some other structures of this formula and put them higher, and DFT didn't calculate them, so one may still be lower."], "on_the_method": {"known_error": "Only two deep acceptors' levels were checked, which were 0.06 and 0.13 eV deeper than measured."}}, "run_times": {"this_property": ["Our DFT code, r²SCAN single point (20 atoms, 48 k-points): 14 s on 4 vCPUs (Intel Xeon Platinum 8175M).", "Our DFT code, HSE06 single point with band energies (20 atoms, 30 k-points, bands at 2 k-points): 23 s on 16 vCPUs (AMD EPYC).", "Our DFT code, r²SCAN single point with band energies (20 atoms, 108 k-points, bands at 4 k-points): 7 s on 4 vCPUs (AMD EPYC).", "Our DFT code, r²SCAN DFPT Γ-point phonons, permittivity and Born charges with their ground state (20 atoms, 48 k-points, further k-points of its own for the field's response): 25 s on 16 vCPUs (AMD EPYC).", "pydefect, finite-size charge corrections, 23 runs: 2 to 3 s each on 4 vCPUs (AMD EPYC), summing to 53 s.", "Its runs, timed or not, include those on the perfect crystal, and the semilocal search for the defect's structures."]}}